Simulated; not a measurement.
{"material": "amorphous Si₈₈Ti₇Al₅ oxide", "family": "silicate glasses and oxynitrides", "design": {"base": "Si", "second": "Al", "second_percent": 5, "third": "Ti", "third_percent": 7, "fourth": null, "fourth_percent": 0, "nitrogen": 0}, "nominal_atomic_percent": {"Al": 1.68, "O": 66.39, "Si": 29.58, "Ti": 2.35}, "method": "One cell of this glass, which learned potentials quenched from the melt and DFT then relaxed. One cell's values scatter about the glass's. Springs kept the hot anions from pairing. So fast a quench leaves more disorder than a real glass has, and the composition may really crystallise or unmix. VASP then calculated the cells in r²SCAN+rVV10 at one k-point, without spin. A learned potential proposes how the ions follow a strain or a field, and directions in which it slides are pinned. That can leave one cell's modulus a fifth too high. The moduli are Voigt's averages, an upper bound. Neighbours are counted within 1.32 times the cation's usual distance to its three nearest anions, and their means are over the cations. The mean bond length averages each kind of bond's median. The formation energy is from the elements' crystals and molecules, with no correction. The electrons' responses are plain r²SCAN's. The spectrum is of independent electrons on a finer mesh, with the empty bands raised by HSE06's shift. Tauc's line is fitted where α is 30,000 to 100,000 per cm, and no gap is given where it ends well below the cells' lowest transitions. The index is at 633 nm, from ε∞ in a finite field, with that spectrum's dispersion.", "check_against_measurements": {"summary": "Against measurements on dense films and bulk glasses of oxides and oxynitrides, this method's mean error, and its root-mean-square error in a change, were: density 1% low and 5% (45 cases); Young's modulus 18% low and 21% (29 cases); index 1% high and 3% (34 cases); dielectric constant κ 3% low and 37% (76 cases); Tauc gap 13% low and 23% (31 cases, and 1 with no value). Over amorphous materials of all sorts, they were 1% high and 2% for 50 bond lengths, and 1% high and 13% for 53 coordination numbers. No formation energy or thermal conductivity was compared.", "properties": {"density": {"bar": "met", "least_change_taken_as_resolved": "12%"}, "Young's modulus": {"bar": "missed, with an error in a change of 21% (23% among films), against a bar of 11% and 64% for predicting no change", "least_change_taken_as_resolved": "26%"}, "refractive index": {"bar": "missed, with an error in a change of 4.1% among films, against a bar of 3.5% and 19% for predicting no change", "least_change_taken_as_resolved": "7%"}, "dielectric constant κ": {"bar": "missed, with an error in a change of 37% (45% among films), against a bar of 15% and 90% for predicting no change", "least_change_taken_as_resolved": "57%"}, "Tauc gap": {"bar": "missed, with an error in a change of 23%, against a bar of 9% and 39% for predicting no change", "least_change_taken_as_resolved": "26%"}, "mean bond length": {"bar": "missed, with an error in a change of 2.7% among films, against a bar of 2% and 22% for predicting no change", "least_change_taken_as_resolved": "4%"}, "mean coordination number": {"bar": "missed, with an error in a change of 13% (15% among films), against a bar of 10% and 69% for predicting no change", "least_change_taken_as_resolved": "17%"}}}, "atoms_in_the_cell": {"O": 66, "Si": 30, "Ti": 3}, "density_g_per_cm3": 2.39, "youngs_modulus_gpa": 62.163, "mean_coordination": 4.0, "mean_bond_length_angstrom": 1.637, "formation_energy_ev_per_atom": -2.984, "bulk_modulus_gpa": 38.528, "shear_modulus_gpa": 25.247, "failures": [], "structure_from_the_learned_potential": {"cubic_cell_side_angstrom": 11.253, "positions_angstrom": {"O": [[2.224, 1.811, 0.281], [2.579, 10.88, 5.572], [0.121, 10.559, 4.663], [9.353, 0.791, 5.338], [8.57, 8.33, 5.178], [2.047, 9.835, 3.073], [5.563, 4.094, 1.063], [8.236, 5.152, 5.435], [7.012, 9.55, 6.771], [1.539, 8.54, 5.422], [9.978, 0.79, 7.904], [9.905, 6.967, 9.774], [0.335, 3.624, 0.972], [4.203, 6.686, 0.564], [7.38, 0.851, 7.101], [4.626, 0.123, 4.19], [4.94, 2.337, 2.907], [4.194, 7.25, 6.878], [0.492, 6.626, 4.026], [4.237, 4.97, 2.826], [7.765, 6.575, 3.343], [10.505, 1.178, 2.962], [4.818, 1.925, 10.913], [0.56, 1.874, 5.005], [9.382, 3.587, 10.288], [0.501, 4.821, 9.395], [1.203, 6.161, 6.572], [2.165, 9.411, 0.267], [4.924, 11.135, 6.86], [11.056, 3.926, 3.549], [3.376, 8.568, 9.018], [2.314, 3.531, 7.511], [10.481, 5.844, 1.863], [6.907, 4.661, 7.565], [5.432, 6.547, 8.965], [9.085, 10.469, 9.778], [6.519, 0.31, 2.479], [9.583, 5.047, 7.739], [4.031, 0.292, 1.506], [9.795, 1.355, 0.436], [8.975, 10.656, 1.971], [7.558, 8.407, 9.999], [6.47, 10.671, 9.074], [6.647, 4.2, 3.628], [2.121, 3.894, 4.938], [2.839, 4.289, 0.76], [8.793, 2.91, 6.707], [2.926, 6.007, 8.859], [5.807, 4.003, 9.775], [9.784, 8.142, 2.938], [7.749, 5.805, 9.721], [7.267, 9.061, 2.859], [4.253, 4.64, 6.14], [7.343, 2.388, 0.124], [1.932, 2.608, 2.733], [3.08, 6.566, 4.703], [0.472, 10.22, 9.058], [0.765, 7.98, 1.763], [9.106, 3.599, 1.671], [8.231, 7.426, 7.673], [9.664, 9.543, 7.365], [3.773, 2.004, 5.873], [7.012, 10.281, 0.34], [5.81, 6.344, 5.009], [0.221, 10.642, 1.302], [3.281, 11.245, 10.064]], "Si": [[10.215, 0.332, 1.615], [7.089, 5.569, 4.391], [3.592, 0.96, 0.068], [1.315, 9.487, 1.644], [4.341, 6.199, 5.654], [3.966, 5.348, 1.233], [3.138, 3.462, 6.122], [10.537, 4.25, 2.052], [1.841, 3.089, 1.179], [4.0, 7.161, 8.49], [8.93, 2.723, 0.302], [1.085, 3.071, 4.044], [3.985, 0.416, 5.646], [10.73, 0.769, 4.514], [8.895, 1.323, 6.803], [1.62, 9.946, 4.658], [4.994, 0.726, 2.75], [6.404, 10.871, 7.458], [8.321, 8.07, 3.597], [7.548, 10.012, 10.102], [8.404, 8.729, 6.723], [5.919, 3.062, 11.054], [8.396, 7.26, 9.288], [7.414, 10.361, 1.901], [5.393, 3.843, 2.72], [11.011, 7.134, 2.677], [8.365, 4.442, 6.87], [10.2, 10.549, 8.562], [1.572, 6.941, 5.19], [6.398, 5.263, 8.977]], "Ti": [[1.629, 5.135, 8.038], [10.003, 5.103, 9.481], [2.229, 9.797, 9.781]]}}, "structure_relaxed_by_dft": {"cubic_cell_side_angstrom": 11.236, "positions_angstrom": {"O": [[2.2, 1.794, 0.275], [2.551, 10.865, 5.591], [0.096, 10.544, 4.665], [9.318, 0.819, 5.3], [8.518, 8.283, 5.176], [2.027, 9.834, 3.074], [5.569, 4.081, 1.045], [8.257, 5.13, 5.418], [7.012, 9.545, 6.783], [1.52, 8.519, 5.406], [10.001, 0.765, 7.859], [9.882, 6.982, 9.794], [0.332, 3.619, 0.968], [4.24, 6.642, 0.449], [7.387, 0.861, 7.112], [4.569, 0.134, 4.176], [4.889, 2.344, 2.872], [4.187, 7.261, 6.872], [0.506, 6.589, 4.004], [4.251, 5.004, 2.786], [7.744, 6.546, 3.319], [10.536, 1.194, 2.94], [4.792, 1.922, 10.892], [0.563, 1.874, 5.005], [9.374, 3.584, 10.26], [0.52, 4.86, 9.447], [1.211, 6.15, 6.567], [2.189, 9.4, 0.279], [4.921, 11.132, 6.843], [11.027, 3.918, 3.543], [3.381, 8.558, 9.016], [2.282, 3.524, 7.514], [10.442, 5.833, 1.85], [6.949, 4.656, 7.564], [5.448, 6.542, 8.93], [9.065, 10.447, 9.732], [6.488, 0.318, 2.5], [9.62, 5.081, 7.738], [4.009, 0.274, 1.487], [9.769, 1.333, 0.421], [8.956, 10.674, 2.047], [7.524, 8.402, 10.023], [6.439, 10.668, 9.075], [6.628, 4.172, 3.634], [2.114, 3.908, 4.934], [2.848, 4.268, 0.752], [8.837, 2.916, 6.736], [2.94, 5.983, 8.84], [5.784, 3.99, 9.736], [9.77, 8.125, 2.955], [7.737, 5.794, 9.741], [7.245, 9.04, 2.85], [4.242, 4.642, 6.158], [7.328, 2.368, 0.087], [1.932, 2.608, 2.73], [3.089, 6.559, 4.691], [0.477, 10.172, 9.051], [0.758, 7.96, 1.752], [9.08, 3.575, 1.657], [8.2, 7.409, 7.694], [9.669, 9.497, 7.336], [3.756, 2.013, 5.868], [7.04, 10.321, 0.353], [5.822, 6.322, 5.023], [0.198, 10.6, 1.278], [3.267, 11.228, 10.018]], "Si": [[10.2, 0.331, 1.615], [7.091, 5.542, 4.387], [3.569, 0.949, 0.053], [1.31, 9.469, 1.642], [4.342, 6.199, 5.656], [3.992, 5.332, 1.176], [3.119, 3.468, 6.13], [10.508, 4.237, 2.044], [1.839, 3.081, 1.172], [4.004, 7.149, 8.486], [8.911, 2.706, 0.278], [1.083, 3.074, 4.041], [3.957, 0.423, 5.646], [10.711, 0.779, 4.5], [8.9, 1.326, 6.789], [1.598, 9.935, 4.662], [4.954, 0.729, 2.739], [6.395, 10.871, 7.457], [8.294, 8.043, 3.589], [7.53, 10.012, 10.094], [8.386, 8.695, 6.722], [5.904, 3.047, 11.014], [8.367, 7.258, 9.312], [7.399, 10.364, 1.923], [5.377, 3.843, 2.706], [10.99, 7.114, 2.671], [8.408, 4.451, 6.869], [10.195, 10.511, 8.53], [1.574, 6.92, 5.179], [6.402, 5.254, 8.965]], "Ti": [[1.613, 5.13, 8.045], [10.011, 5.122, 9.498], [2.225, 9.772, 9.772]]}}, "run_times": ["melt and quench on the learned potential PET-MAD-S 1.6 (with VASP's single points, to correct its pressure), 5 runs (101 atoms): 4,836 to 6,852 s each on 4 vCPUs (AMD EPYC).", "r²SCAN+rVV10 relaxation in VASP, 6 runs (99 to 101 atoms): 394 to 4,076 s each on 16 vCPUs (AMD EPYC, Intel Xeon).", "r²SCAN response to a field in VASP, 4 runs (101 atoms): 1,915 to 2,128 s each on 16 vCPUs (AMD EPYC).", "r²SCAN+rVV10 force constants in VASP, 4 runs (101 atoms): 514 to 900 s each on 16 vCPUs (AMD EPYC).", "r²SCAN+rVV10 elastic constants in VASP, 5 runs (99 to 101 atoms): 1,132 to 1,832 s each on 16 vCPUs (AMD EPYC).", "HSE06 levels in VASP, 4 runs (101 atoms): 142 to 343 s each on 16 vCPUs (AMD EPYC).", "r²SCAN optical spectrum in VASP, 4 runs (101 atoms): 359 to 720 s each on 16 vCPUs (AMD EPYC, Intel Xeon).", "r²SCAN response to a field in VASP (again, by damped steps, as the Born charges had missed their sum rule), 2 runs (101 atoms): 1,869 to 2,246 s each on 16 vCPUs (AMD EPYC).", "r²SCAN+rVV10 elastic constants in VASP, with no result: 1,320 s on 16 vCPUs (AMD EPYC).", "melt and quench on the learned potential PET-MAD-S 1.6 (99 atoms): 7,884 s on 4 vCPUs (AMD EPYC)."]}